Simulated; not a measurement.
{"formula": "MnHf(SO4)3", "space_group": "R3c", "property": "orbital make-up of the electronic states", "method": {"name": "r²SCAN+U (U = 1.7 eV on Mn), with Löwdin's projections of the states", "program": "our DFT code", "known_error": "In our tests on eleven compounds of Cr to Ni, VASP's U, which acts on other orbitals than our DFT code's, gave the d states 1 to 9 points more of the valence edge, in one made the lowest empty state another band's, and moved the d states' centre up by up to 0.4 eV and the anion's p down by up to 0.6 in the five where those were compared, while another choice of orbitals often changes a share by 10 to 60% of itself."}, "notes": ["Our DFT code projects the states on free atoms' orbitals, made orthogonal by Löwdin's method, and our own script averages over energy, so counts and shares are approximate.", "A shell's centre is the mean energy of the middle 80% of its filled states, over all its element's atoms, and its marks are the means around their 10% and 90% points. Its count includes its share of the bonds, so a formally empty shell has one too.", "What a shell has below the lowest energy that is counted, as in the 2s bands of N, O and F, is left out, so its count can be short.", "Energies are from the valence-band top, and states are counted down to −12 eV. A shell may have gaps between its marks, so its centre is a mean and needn't be a level. Weight in a distant band can pull a mark far out, and the centre too.", "The U lowers the filled states of the shell that it acts on and raises the empty ones, so these figures depend on its size.", "The shares of the highest filled and the lowest empty state are means over any states that are degenerate with them. Those within 0.3 eV can differ, since a flatter band nearby can outweigh that state.", "The rest of the states lies in shells that aren't named, such as most elements' outer s, or in no orbital, as between the atoms. Most metals' empty p shells aren't projected on, so their neighbours' counts and shares take in part of that weight.", "These states are calculated without spin–orbit coupling, which would split Hf 5d.", "The remaining notes are on the crystal's structure and ground state.", "In our tests on oxides of divalent Mn or Ni, the gap in r²SCAN with a U was mostly too narrow, by up to 1.8 eV.", "r²SCAN+U can choose the wrong magnetic order, or give one to a crystal that really has none."], "values": {"filled_shells": {"Mn 3d": {"electrons_per_atom": 5.1, "centre_eV": -1.45, "lower_mark_eV": -4.8, "upper_mark_eV": 0.0}, "Hf 5d": {"electrons_per_atom": 1.7, "centre_eV": -5.74, "lower_mark_eV": -10.5, "upper_mark_eV": -2.2}, "S 3p": {"electrons_per_atom": 1.2, "centre_eV": -7.26, "lower_mark_eV": -8.5, "upper_mark_eV": -3.9}, "O 2p": {"electrons_per_atom": 4.9, "centre_eV": -4.0, "lower_mark_eV": -8.2, "upper_mark_eV": -1.4}}, "shares_within_0.3_eV_of_the_valence_band_top_percent": {"Mn 3d": 62, "O 2p": 31, "S 3p": 1, "the rest": 6}, "shares_within_0.3_eV_of_the_conduction_band_bottom_percent": {"Hf 5d": 74, "O 2p": 13, "S 3p": 5, "Mn 3d": 1, "the rest": 8}, "shares_of_the_highest_filled_state_percent": {"Mn 3d": 61, "O 2p": 33, "S 3p": 1, "the rest": 6}, "shares_of_the_lowest_empty_state_percent": {"Hf 5d": 72, "O 2p": 11, "S 3p": 6, "the rest": 11}}, "structure": {"cell": {"a": 8.633, "c": 23.951}, "sites": [["Mn", "6a", 0, 0, 0.0066], ["Hf", "6a", 0, 0, 0.2068], ["S", "18b", 0.0474, 0.3787, 0.273], ["O", "18b", 0.0636, 0.2228, 0.5611], ["O", "18b", 0.0566, 0.2162, 0.2558], ["O", "18b", 0.1251, 0.4669, 0.6227], ["O", "18b", 0.171, 0.4521, 0.3223]], "relaxed_in": "r²SCAN+U (U = 1.7 eV on Mn)", "starting_structure": "a guess, made by putting other elements into another crystal's structure, and relaxing or resizing it with learned potentials"}, "ground_state": {"method": "r²SCAN+U", "program": "our DFT code", "energy_above_hull_meV_per_atom": 0, "magnetic_order": "antiferromagnetic"}, "run_times": {"this_property": ["Our DFT code, r²SCAN+U single point with density of states (34 atoms, 4×4×4 k-mesh, 8×8×8 k-mesh for the density of states, spin-polarised): 4.0 min on 16 vCPUs (AMD EPYC)."]}}